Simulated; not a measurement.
{"formula": "Sc2(SeO3)3", "space_group": "P6_3/m", "property": "orbital make-up of the electronic states", "method": {"name": "r²SCAN, with Löwdin's projections of the states", "program": "our DFT code", "known_error": "In our tests on 61 crystals, our DFT code and VASP agreed within 0.05 eV on a centre and 1 point on a share nine times in ten, but another choice of orbitals often changes a share by 10 to 60% of itself, and typically moves a centre by 0.1 eV, or by 0.3 for an early metal's d and 0.7 for a metal's p."}, "notes": ["Our DFT code projects the states on free atoms' orbitals, made orthogonal by Löwdin's method, and our own script averages over energy, so counts and shares are approximate.", "A shell's centre is the mean energy of the middle 80% of its filled states, over all its element's atoms, and its marks are the means around their 10% and 90% points. Its count includes its share of the bonds, so a formally empty shell has one too.", "What a shell has below the lowest energy that is counted, as in the 2s bands of N, O and F, is left out, so its count can be short.", "Energies are from the valence-band top, and states are counted down to −12 eV. A shell may have gaps between its marks, so its centre is a mean and needn't be a level. Weight in a distant band can pull a mark far out, and the centre too.", "The shares of the highest filled and the lowest empty state are means over any states that are degenerate with them. Those within 0.3 eV can differ, since a flatter band nearby can outweigh that state.", "The rest of the states lies in shells that aren't named, such as most elements' outer s, or in no orbital, as between the atoms. Most metals' empty p shells aren't projected on, so their neighbours' counts and shares take in part of that weight.", "The d shell of Sc is wide enough to take in part of the neighbours' states, so its weight in the filled states can be too high.", "These states are calculated without spin–orbit coupling, which would split Se 4p.", "The remaining notes are on the crystal's structure and ground state.", "The gap in r²SCAN is typically 20 to 30% too narrow, by our tests."], "values": {"filled_shells": {"Sc 3d": {"electrons_per_atom": 1.2, "centre_eV": -2.84, "lower_mark_eV": -6.6, "upper_mark_eV": -0.7}, "Se 4p": {"electrons_per_atom": 2.1, "centre_eV": -4.45, "lower_mark_eV": -5.8, "upper_mark_eV": -0.9}, "O 2p": {"electrons_per_atom": 4.9, "centre_eV": -2.25, "lower_mark_eV": -5.7, "upper_mark_eV": -0.4}}, "shares_within_0.3_eV_of_the_valence_band_top_percent": {"O 2p": 76, "Se 4p": 10, "Sc 3d": 2, "the rest": 12}, "shares_within_0.3_eV_of_the_conduction_band_bottom_percent": {"Sc 3d": 74, "Se 4p": 11, "O 2p": 6, "the rest": 9}, "shares_of_the_highest_filled_state_percent": {"O 2p": 77, "Se 4p": 9, "Sc 3d": 2, "the rest": 12}, "shares_of_the_lowest_empty_state_percent": {"Sc 3d": 74, "Se 4p": 10, "O 2p": 5, "the rest": 11}}, "structure": {"cell": {"a": 8.187, "c": 7.671}, "sites": [["Sc", "4f", "1/3", "2/3", 0.0449], ["Se", "6h", 0.3018, 0.0319, 0.25], ["O", "6h", 0.1275, 0.509, 0.25], ["O", "12i", 0.1678, 0.7489, 0.5783]], "relaxed_in": "r²SCAN", "starting_structure": "a measured one from the Crystallography Open Database"}, "ground_state": {"method": "r²SCAN", "program": "our DFT code", "energy_above_hull_meV_per_atom": 0, "magnetic_order": "none"}, "run_times": {"this_property": ["Our DFT code, r²SCAN single point with density of states (28 atoms, 4×4×4 k-mesh, 8×8×8 k-mesh for the density of states): 27 s on 16 vCPUs (AMD EPYC)."]}}